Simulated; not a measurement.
{"formula": "GaAlN2", "space_group": "P3m1", "property": "thermal expansion", "method": {"name": "the quasi-harmonic approximation to first order (Grüneisen's relation), by finite displacements in r²SCAN", "program": "The DFT code for the forces and stresses, with our own scripts for the phonons and their sums", "known_error": "In our test of r²SCAN on 31 insulators without moments, mostly simple and all bonded in three dimensions, the mean coefficient near 300 K was typically 9% from the measured one, and nine in ten were within 20%, while the seven whose axes were compared, all uniaxial, were typically 1 × 10⁻⁶/K off along an axis and 4 at worst, which a crystal that expands more may exceed."}, "notes": ["The phonons are frozen waves at 5 special wavevectors, in supercells of up to 16 atoms, with the crystal pulled and pushed by up to 0.8%.", "The modes and the stiffness are kept as at 0 K, so above 300 K a real crystal's coefficient usually rises further than these do.", "The full quasi-harmonic approximation, which lets the crystal soften as it swells and here, as a simplification, takes each frequency as a straight line in the strain, tends to overshoot in insulators.", "The listed modes are at the volume of 0 K, and their Grüneisen parameters are for pressure from all sides. A single mode's is less sure than a group's, above all at a low frequency.", "Left out are defects, melting and other changes of phase, and any anharmonicity beyond the modes' shift with strain.", "A mean coefficient is over the directions, and at one temperature unless a range is named. The bulk moduli are Reuss's bound. Those at 0 and 300 K are the static lattice's at those temperatures' volumes, so they have only the softening that comes from swelling. The modes are grouped by frequency, and their Grüneisen parameters are weighted by heat capacity. Those, the thermal pressures and any compliances are at the volume of 0 K with zero-point motion, and the mean coefficient is the thermal pressure over three times the modulus there.", "Wavevectors q are in the reciprocal axes of the conventional cell.", "The remaining notes are on the crystal's structure and ground state.", "The gap in r²SCAN is typically 20 to 30% too narrow, by our tests."], "structure": {"cell": {"a": 3.143, "c": 5.093}, "sites": [["Ga", "1a", 0, 0, 0], ["Al", "1b", "1/3", "2/3", 0.498], ["N", "1a", 0, 0, 0.3851], ["N", "1b", "1/3", "2/3", 0.8698]], "relaxed_in": "r²SCAN", "starting_structure": "a calculated one from the Materials Project"}, "values": {"mean_linear_expansion_at_300_K_1e-6_per_K": 3.4, "expansion_by_axis_at_300_K_1e-6_per_K": {"a": 3.5, "b": 3.5, "c": 3.2}, "thermal_pressure_by_axis_at_300_K_MPa_per_K": {"a": 2.1, "b": 2.1, "c": 1.9}, "compliances_at_0_K_per_TPa": {"S11 + S12": 2.15, "S13": -0.51, "S33": 2.76}, "mean_linear_expansion_by_temperature_1e-6_per_K": {"100 K": 0.4, "200 K": 1.9, "300 K": 3.4, "400 K": 4.3, "500 K": 4.8, "700 K": 5.4, "1000 K": 5.7, "1300 K": 5.8}, "mean_linear_expansion_from_300_to_1000_K_1e-6_per_K": 5.0, "fully_quasi_harmonic_expansion_at_300_K_1e-6_per_K": 3.4, "mean_gruneisen_parameter_at_300_K": 0.81, "mean_frequency_by_half_of_the_modes_cm-1": {"lower": 280, "upper": 661}, "gruneisen_parameter_by_half_of_the_modes": {"lower": 0.5, "upper": 1.4}, "part_of_mean_expansion_by_half_of_the_modes_1e-6_per_K": {"lower": 1.3, "upper": 2.1}, "thermal_pressure_at_300_K_MPa_per_K": 2.0, "zero_point_swelling_percent_of_volume": 0.74, "volume_at_300_K_Å3_per_atom": 10.99, "density_at_300_K_g_per_cm3": 4.71, "static_bulk_modulus_GPa": 204, "bulk_modulus_at_0_K_GPa": 199, "bulk_modulus_at_300_K_GPa": 199, "heat_capacity_at_constant_pressure_at_300_K_J_per_K_mol_atoms": 16.4, "specific_heat_at_300_K_J_per_g_K": 0.526, "calculated_wavevectors": [{"at": "q = (0, 0, 1/4)", "percent_of_zone": 6.2, "modes_as_cm-1_and_gruneisen_parameter": [[73, 0.0], [73, 0.0], [147, 1.2], [183, -0.13], [183, -0.13], [401, 1.11], [568, 1.51], [568, 1.51], [640, 1.56], [640, 1.56], [721, 1.12], [823, 1.1]]}, {"at": "q = (1/4, 0, 1/4)", "percent_of_zone": 18.8, "modes_as_cm-1_and_gruneisen_parameter": [[142, 0.0], [150, 0.1], [232, 0.88], [249, 0.13], [351, 0.87], [398, 1.06], [589, 1.47], [596, 1.42], [639, 1.62], [655, 1.46], [712, 1.18], [792, 1.13]]}, {"at": "q = (0, 1/4, 1/4)", "percent_of_zone": 18.8, "modes_as_cm-1_and_gruneisen_parameter": [[140, 0.0], [150, 0.1], [234, 0.83], [252, 0.1], [353, 0.89], [390, 1.11], [586, 1.51], [599, 1.4], [640, 1.6], [659, 1.46], [712, 1.18], [788, 1.12]]}, {"at": "q = (1/2, 0, 1/4)", "percent_of_zone": 18.8, "modes_as_cm-1_and_gruneisen_parameter": [[169, -0.1], [192, 0.29], [267, 0.48], [299, 0.12], [398, 0.91], [516, 0.99], [602, 1.49], [603, 1.55], [640, 1.67], [663, 1.35], [706, 1.26], [716, 1.18]]}, {"at": "q = (1/4, 1/4, 1/4)", "percent_of_zone": 37.5, "modes_as_cm-1_and_gruneisen_parameter": [[184, 0.16], [214, 0.55], [253, 0.54], [366, 0.55], [385, 0.84], [467, 1.01], [592, 1.52], [635, 1.48], [646, 1.38], [670, 1.5], [691, 1.28], [729, 1.19]]}]}, "ground_state": {"method": "r²SCAN", "program": "dft", "energy_above_hull_meV_per_atom": 8, "magnetic_order": "none"}, "notes_on_the_results": {"notes": ["As a check, a set that samples the zone more coarsely (4 special wavevectors, in supercells of up to 16 atoms) gives a mean coefficient of 3.5 × 10⁻⁶/K and a mean Grüneisen parameter of 0.84, both at 300 K. Along an axis the two sets' coefficients differ by up to 0.2 × 10⁻⁶/K. Both sets were chosen by the learned potentials PET-OMAD and PET-MAD, which give 3.7 and 3.6 × 10⁻⁶/K for the mean coefficient at 300 K, on structures that the potentials relaxed and DFT didn't.", "In the coarser set of wavevectors, the Grüneisen parameters of the groups of modes differ by up to 0.05, and their mean frequencies by up to 1%.", "Modes with a negative Grüneisen parameter cancel under 1% of what the rest adds to the mean coefficient. In the coarser set that share is 1%.", "In DFT the crystal has no imaginary mode at the wavevectors that were calculated for these numbers, near the volume that zero-point motion gives it. It is stable throughout the zone in the learned potentials PET-OMAD, PET-MAD and PET-OMat, on structures that the potentials relaxed and DFT didn't.", "A separate calculation of its harmonic spectrum, by frozen waves, found no imaginary mode at its own wavevectors."]}, "run_times": {"this_property": ["The learned potential PET-OMAD, relaxation, and quasi-harmonic phonons in supercells (4-atom unit cell): 59 s on 4 vCPUs (AMD EPYC).", "The learned potential PET-MAD, relaxation, and quasi-harmonic phonons in supercells (4-atom unit cell): 72 s on 4 vCPUs (Intel Xeon).", "The learned potential PET-OMat, relaxation, and quasi-harmonic phonons in supercells (4-atom unit cell): 69 s on 4 vCPUs (AMD EPYC).", "r²SCAN single point, 264 runs: from 4 s (4 atoms, 600 k-points) to 41 s (16 atoms, 108 k-points) on 4 vCPUs (Intel Xeon), summing to 1.7 h.", "r²SCAN single point, 24 runs (16 atoms, 120 k-points): 4 to 13 s each on 16 vCPUs, summing to 2.8 min.", "Together these used 7.6 vCPU-hours."]}}